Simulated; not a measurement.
{"formula": "WFe5", "space_group": "P4/mmm", "property": "magnetic moments under pressure", "method": {"name": "r²SCAN, from cells of slightly less and more volume with the shape and atoms relaxed, at 0 K", "program": "dft", "known_error": "In our tests of r²SCAN on three strongly magnetic metals, the net moment's fall with pressure was within 12% of the measured one in two of them, but three times too small in YFe₂, and in 29 crystals whose d ln m/d ln V was 1 or more, another meta-GGA found no magnetic order in half, and typically differed by a factor of two in the rest."}, "notes": ["The values leave out spin–orbit coupling.", "The remaining notes are on the crystal's structure and ground state.", "r²SCAN puts the magnetic metals Cr, Fe and Co too low in energy beside many of their compounds, so one that has been made can seem unstable, most of all where that element is among its competing phases.", "r²SCAN can give a metal moments that are too large, or that the real one lacks, and can choose the wrong order."], "structure": {"cell": {"a": 2.901, "c": 8.732}, "sites": [["W", "1a", 0, 0, 0], ["Fe", "1d", 0.5, 0.5, 0.5], ["Fe", "2g", 0, 0, 0.3377], ["Fe", "2h", 0.5, 0.5, 0.1792]], "relaxed_in": "r²SCAN", "starting_structure": "a calculated one from the Alexandria database"}, "values": {"log_moment_slope_with_log_volume": 0.96, "hydrostatic_bulk_modulus_GPa": 195}, "ground_state": {"method": "r²SCAN", "program": "dft", "energy_above_hull_meV_per_atom": 72, "magnetic_order": "ferromagnetic"}, "notes_on_the_results": {"notes": ["With 2% less and more volume (steps of 0.02 in ln V), and the shape and atoms relaxed, in the same magnetic order, the pressure changes by +4.11 and −3.68 GPa, which is a bulk modulus of 195 GPa. Each 1% of volume changes a by 0.35% and c by 0.29%.", "The integral of the spin density's size, which is 2.35 μB per atom, changes by −1.89% when squeezed and by +1.95% when stretched, so d ln m/d ln V is 0.96. The net moment changes by −0.138 and +0.154 μB per formula unit."]}, "run_times": {"this_property": ["r²SCAN relaxation in a fixed cell, 7 runs (6 atoms, 1,152 k-points, spin-polarised): from 7 s (3 steps) to 20 s (1 step) on 16 vCPUs, summing to 72 s."]}}